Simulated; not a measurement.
{"formula": "La2SnI2", "space_group": "P-3m1", "property": "relaxed structure and formation energy", "method": {"name": "r²SCAN+rVV10", "program": "dft", "known_error": "On layered crystals in our tests, it missed measured formation enthalpies by 0.08 eV per atom and volumes by 1.9% on average. Its competing phases and elements may have used any of our builds. Put on one zero, their energies agreed within 0.13 meV per atom in nine of ten, but about one magnetic run in fifty ended in another state."}, "notes": ["A learned potential took the relaxation's first steps, and DFT finished it. No distortion of lower symmetry was looked for, except any that an order of spins or orbitals brings, so the crystal may be unstable against one.", "The values with spin–orbit coupling rest on a further run, with no atom moved. All the others leave it out.", "The hull is built from a list of measured and predicted phases of these elements, in the same method. Most of those were relaxed by a learned potential and then loosely by DFT, which in a few left the potential's cell as it was.", "Its two gaps alone don't show whether spin–orbit coupling has inverted the bands.", "With spin–orbit coupling a gap in r²SCAN+rVV10 is usually too narrow, unless the bands are inverted, so it needn't be nearer the real one than the gap without."], "caution": "Some of these results are doubtful; see the notes after them.", "structure": {"cell": {"a": 4.623, "c": 10.883}, "sites": [["La", "2d", "1/3", "2/3", 0.1655], ["Sn", "1a", 0, 0, 0], ["I", "2d", "1/3", "2/3", 0.6539]], "relaxed_in": "r²SCAN+rVV10", "before_relaxation": {"source": "a calculated one from the Alexandria database", "space_group": "P-3m1", "cell": {"a": 4.651, "c": 11.368}, "sites": [["La", "2d", "1/3", "2/3", 0.1588], ["Sn", "1a", 0, 0, 0], ["I", "2d", "1/3", "2/3", 0.6691]]}}, "values": {"formation_energy_eV_per_atom": -1.421, "energy_above_hull_meV_per_atom": 0, "cohesive_energy_eV_per_atom": 4.39, "band_gap_eV": 0.35, "gap_is_direct": false, "least_direct_gap_eV": 0.51, "density_g_per_cm3": 5.36, "volume_Å3_per_atom": 40.28, "magnetic_order": "none", "formation_energy_with_spin_orbit_eV_per_atom": -1.414, "band_gap_with_spin_orbit_eV": 0.23, "least_direct_gap_with_spin_orbit_eV": 0.48, "dimensions_of_bonding": 2, "is_polar": false, "nearest_neighbours_Å": {"La–Sn": 3.22, "La–I": 3.31}, "neighbours": {"La": "3 Sn at 3.22 Å and 3 I at 3.31 Å", "Sn": "6 La at 3.22 Å [octahedron]", "I": "3 La at 3.31 Å"}, "lowest_mixture_of_other_formulas": [{"formula": "La6Sn3I5", "space_group": "C2/m", "share_of_atoms": 0.8, "formation_energy_eV_per_atom": -1.368, "structure_is_by_analogy": true}, {"formula": "LaI3", "space_group": "Cmcm", "share_of_atoms": 0.114, "formation_energy_eV_per_atom": -1.773, "structure_is_from": "the Materials Project"}, {"formula": "LaSnI", "space_group": "I4/mmm", "share_of_atoms": 0.086, "formation_energy_eV_per_atom": -1.296, "structure_is_from": "Alexandria"}], "energy_above_that_mixture_meV_per_atom": -13}, "notes_on_the_results": {"notes": ["With a gap as narrow as this crystal's, r²SCAN+rVV10 can put the wrong valley lowest, as it does in Ge.", "Through its 3 I, La shares corners with 6 La (La–I–La 88°). That count leaves out Sn.", "The strongest bonds, judged by their lengths, form layers, and the shortest contact between those is I–I at 4.28 Å.", "The formation energy is relative to double hcp La, grey Sn and solid I₂.", "Another structure of this formula, one built by analogy with a form of La₂GeI₂, in space group R-3m, lies 1 meV per atom below the crystal, which counts as a tie, and has nearly the same volume.", "No moments survive from a start with parallel spins.", "The band gap is indirect, from Γ to M. The least direct gap lies at M.", "In r²SCAN+rVV10, a gap as narrow as this crystal's is often half the real one, or less."]}, "run_times": {"relaxation_and_ground_state": ["The learned potential PET-MAD, first guess at the structure, which DFT may not use (5 atoms): 12 s on 4 vCPUs (AMD EPYC).", "r²SCAN+rVV10 single point, 5 runs (5 atoms): from 10 s (81 k-points, spin-polarised, light settings) to 19 s (256 k-points) on 4 vCPUs (Intel Xeon), summing to 62 s.", "r²SCAN+rVV10 relaxation (5 atoms, 144 k-points, 7 steps): 32 s on 4 vCPUs (Intel Xeon).", "r²SCAN+rVV10 relaxation (5 atoms, 243 k-points, 4 steps): 7 s on 16 vCPUs (Intel Xeon).", "r²SCAN+rVV10 single point with band energies, 2 runs (5 atoms, 144 k-points): 10 s (bands at 8 k-points) and 26 s (bands at 70 k-points) on 4 vCPUs (Intel Xeon).", "r²SCAN+rVV10+SOC single point with band energies (5 atoms, 81 k-points, bands at 9 k-points): 28 s on 4 vCPUs (Intel Xeon).", "r²SCAN+rVV10+SOC single point with band energies (5 atoms, 81 k-points, with a search for the band edges over many further k-points): 7 s on 16 vCPUs (Intel Xeon).", "Together these used 15 vCPU-minutes."]}}